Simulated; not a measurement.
{"formula": "BaZr2F11", "space_group": "Ibam", "property": "Bader charges", "method": {"name": "r²SCAN, with Bader's analysis of the density", "program": "our DFT code", "known_error": "In our tests on over 100 crystals, our DFT code's and VASP's mean charges of an element differed by 0.01 e in the median, and by about 0.3 e at most, in perchlorates, where our DFT code's match a calculation with all the electrons."}, "notes": ["Sites are numbered by element in the order of the structure's list, and are given only where an element's atoms differ by 0.05 e or more.", "A Bader charge is not an oxidation state: in a salt it's usually smaller, and in an alloy it also counts how the atoms share the space.", "Our own script averages the atoms' charges, and gives any maximum of the density on a bond between two like atoms of a non-metal or metalloid to those atoms.", "Electrons between the atoms, as in an electride, count as an atom's unless the density has a maximum there.", "The remaining notes are on the crystal's structure and ground state.", "r²SCAN can give a metal moments that are too large, or that the real one lacks, and can choose the wrong order."], "caution": "The crystal's structure or ground state is in some doubt; see the notes after the results.", "structure": {"cell": {"a": 7.89, "b": 10.523, "c": 12.088}, "sites": [["Ba", "4a", 0, 0, 0.25], ["Zr", "8j", 0.1293, 0.3235, 0], ["F", "4d", 0.5, 0, 0], ["F", "8j", 0.132, 0.7188, 0], ["F", "16k", 0.1027, 0.1921, 0.1221], ["F", "16k", 0.2465, 0.0832, 0.381]], "relaxed_in": "r²SCAN", "starting_structure": "a calculated one from the Alexandria database"}, "values": {"mean_charges_e": {"Ba": 1.79, "Zr": 2.9, "F": -0.69}, "charges_of_unlike_sites_e": {"F1": -0.72, "F2": -0.68, "F3": -0.66, "F4": -0.72}, "mean_basin_volumes_Å3": {"Ba": 24.4, "Zr": 9.8, "F": 15.9}}, "ground_state": {"method": "r²SCAN", "program": "our DFT code", "energy_above_hull_meV_per_atom": 106, "magnetic_order": "ferromagnetic", "kind_of_order_is_decided_in_this_method": false}, "notes_on_the_results": {"notes": ["The basins leave out 13% of the cell, where the density is under 0.001 electrons per bohr³.", "The remaining notes are on the crystal's structure and ground state.", "The magnetic order is undecided, since a rougher run with opposed spins, which are slight within the atomic spheres, ended near or below parallel spins and wasn't followed up.", "The ground state's Fermi level lies about 0.1 eV below a gap of about 6.8 eV, with 2 holes between them for every 28 atoms. The crystal's carriers and moments are those of holes in its anions' p bands. A functional without exact exchange spreads such holes too far, and so can a hybrid on the same symmetric structure. A real crystal would probably trap them, on single anions or in bonds between two, and not be a magnetic metal."]}, "run_times": {"this_property": ["Our DFT code, r²SCAN single point with Bader charges (28 atoms, 192 k-points, spin-polarised): 72 s on 16 vCPUs (AMD EPYC)."]}}